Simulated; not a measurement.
{"formula": "La5GaTe4", "space_group": "I4/m", "property": "relaxed structure and formation energy", "method": {"name": "r²SCAN+rVV10", "program": "dft", "known_error": "On compounds with a large volume per atom in our tests, it missed measured formation enthalpies by 0.06 eV per atom and volumes by 1.7% on average. Its competing phases and elements may have used one too. Put on one zero, their energies agreed within 0.13 meV per atom in nine of ten, but about one magnetic run in fifty ended in another state."}, "notes": ["A learned potential took the relaxation's first steps, and DFT finished it. No distortion of lower symmetry was looked for, except any that an order of spins or orbitals brings, so the crystal may be unstable against one.", "The values with spin–orbit coupling rest on a further run, with no atom moved. All the others leave it out.", "The hull is built from a list of measured and predicted phases of these elements, in the same method. Most of those were relaxed by a learned potential and then loosely by DFT, which in a few left the potential's cell as it was.", "The states at the Fermi level are averaged over about 0.1 eV.", "A label such as La1 counts that element's sites, in the structure's order.", "The formation energy is relative to double hcp La, α-Ga and trigonal Te.", "Our list of phases has no other structure of this formula, so none was compared."], "structure": {"cell": {"a": 10.19, "c": 6.437}, "sites": [["La", "2a", 0, 0, 0], ["La", "8h", 0.2146, 0.4033, 0], ["Ga", "2b", 0, 0, 0.5], ["Te", "8h", 0.095, 0.6968, 0]], "relaxed_in": "r²SCAN+rVV10", "before_relaxation": {"source": "a calculated one from the Alexandria database", "space_group": "I4/m", "cell": {"a": 10.22, "c": 6.451}, "sites": [["La", "2a", 0, 0, 0], ["La", "8h", 0.2125, 0.4029, 0], ["Ga", "2b", 0, 0, 0.5], ["Te", "8h", 0.0954, 0.6974, 0]]}}, "values": {"formation_energy_eV_per_atom": -1.635, "energy_above_hull_meV_per_atom": 5, "cohesive_energy_eV_per_atom": 5.05, "band_gap_eV": 0.0, "states_at_fermi_level_per_eV_per_atom": 0.44, "unenhanced_sommerfeld_coefficient_mJ_per_K2_per_mol_of_atoms": 1.03, "density_g_per_cm3": 6.33, "volume_Å3_per_atom": 33.42, "magnetic_order": "none", "formation_energy_with_spin_orbit_eV_per_atom": -1.631, "band_gap_with_spin_orbit_eV": 0.0, "states_at_fermi_level_with_spin_orbit_per_eV_per_atom": 0.44, "dimensions_of_bonding": 3, "is_polar": false, "nearest_neighbours_Å": {"La–Ga": 3.07, "La–Te": 3.22}, "neighbours": {"La1": "2 Ga at 3.22 Å and 4 Te at 3.24 Å", "La2": "1 Ga at 3.07 Å and 5 Te at 3.22 to 3.32 Å", "Ga": "6 La (4 at 3.07 and 2 at 3.22 Å) [octahedron]", "Te": "6 La at 3.22 to 3.32 Å"}, "lowest_mixture_of_other_formulas": [{"formula": "La6GaTe5", "space_group": "C2/m", "share_of_atoms": 0.947, "formation_energy_eV_per_atom": -1.68, "structure_is_from": "Alexandria"}, {"formula": "La3Ga2", "space_group": "C2/c", "share_of_atoms": 0.026, "formation_energy_eV_per_atom": -0.59, "structure_is_by_analogy": true}, {"formula": "La2Ga2Te", "space_group": "R-3m", "share_of_atoms": 0.026, "formation_energy_eV_per_atom": -1.283, "structure_is_by_analogy": true}], "energy_above_that_mixture_meV_per_atom": 5}, "notes_on_the_results": {"notes": ["Through its 4 Te, La1 shares edges with 4 La, and corners with 12 La (La–Te–La 87 to 175°). Through its 5 Te, La2 shares edges with 8 La, and corners with 9 La (La–Te–La 84 to 178°). That count leaves out Ga.", "The relaxed crystal is itself among the listed phases, one from Alexandria.", "No lower state came from starting with parallel spins."]}, "run_times": {"relaxation_and_ground_state": ["The learned potential PET-MAD, first guess at the structure, which DFT may not use (10 atoms): 15 s on 4 vCPUs (Intel Xeon).", "r²SCAN+rVV10 single point, 2 runs (10 atoms): 12 s (96 k-points, light settings) and 20 s (32 k-points, spin-polarised) on 4 vCPUs (AMD EPYC).", "r²SCAN+rVV10 single point, 3 runs (10 atoms): from 8 s (96 k-points, spin-polarised, light settings) to 10 s (256 k-points) on 16 vCPUs (AMD EPYC), summing to 27 s.", "r²SCAN+rVV10 relaxation (10 atoms, 108 k-points, 4 steps): 11 s on 16 vCPUs (AMD EPYC).", "r²SCAN+rVV10 single point with band energies (10 atoms, 160 k-points, bands at 107 k-points): 15 s on 16 vCPUs (AMD EPYC).", "r²SCAN+rVV10 single point with density of states (10 atoms, 81 k-points, 648-point k-mesh for the density of states): 14 s on 16 vCPUs (AMD EPYC).", "r²SCAN+rVV10+SOC single point with density of states (10 atoms, 81 k-points, 648-point k-mesh for the density of states): 45 s on 16 vCPUs (AMD EPYC).", "Together these used 33 vCPU-minutes."]}}